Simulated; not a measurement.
{"formula": "Ag2CuSb", "space_group": "P4/mmm", "property": "Mössbauer parameters", "of": {"nucleus": "121Sb"}, "method": {"name": "r²SCAN", "program": "dft", "known_error": "In our tests its isomer shifts missed 16 measured ones by 0.5 mm/s on average, and its quadrupole couplings missed 83 measured ones of various elements, three of them Sb's, by 10% in the median."}, "notes": ["The parameters are for atoms at rest. Velocities are for the γ ray of 37.13 keV. The coupling is eQVzz, for the ground level's tabulated quadrupole moment Q of −543 mb (Stone, IAEA, INDC(NDS)-0833, 2021).", "The isomer shift is against InSb, from the density at the nucleus by a straight line that is fitted to the measured shifts of 16 sites. In our tests that line put InSb itself at +0.47 mm/s, and not at zero. How well it ranks similar crystals hasn't been tested.", "Spin–orbit coupling is left out, which can move the gradients at and beside Sb. In our tests it moved some heavy elements' by next to nothing, and Bi's in Bi₂Se₃ by over half."], "values": {"sites": {"Sb": {"isomer_shift_mm_per_s": -0.86, "quadrupole_coupling_mm_per_s": -1.58, "Vzz_1e21_V_per_m2": 3.6, "asymmetry": 0, "Vzz_axis": "along c"}}}, "structure": {"cell": {"a": 4.056, "c": 4.322}, "sites": [["Ag", "2e", 0, 0.5, 0.5], ["Cu", "1a", 0, 0, 0], ["Sb", "1c", 0.5, 0.5, 0]], "relaxed_in": "r²SCAN", "starting_structure": "a calculated one from the Alexandria database"}, "ground_state": {"method": "r²SCAN", "program": "dft", "energy_above_hull_meV_per_atom": 131, "magnetic_order": "none"}, "notes_on_the_results": {"notes": ["By Löwdin's projections, Sb's valence shell holds 1.80 s and 3.92 p electrons, of which the p orbital along the axis of Vzz holds 1.30 electrons, and the two across it 1.31 each on average. These counts move charge from anions to cations, so they compare only between sites with like neighbours, and to about 0.03 electron. In our tests an imbalance of under 0.2 electron followed the gradient poorly. In a few test crystals an s electron was worth about −19 mm/s of shift, and a p electron +1."]}, "run_times": {"this_property": ["r²SCAN single point with electric field gradients (4 atoms, 14,112 k-points): 30 s on 16 vCPUs (Intel Xeon).", "r²SCAN single point with electric field gradients (4 atoms, 5,200 k-points): 19 s on 4 vCPUs (AMD EPYC).", "r²SCAN single point (4 atoms, 2,816 k-points): 44 s on 4 vCPUs (Intel Xeon).", "Together these used 12 vCPU-minutes."]}}